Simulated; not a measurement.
{"formula": "K4W2OCl10", "space_group": "I4/mmm", "property": "effective masses", "method": {"name": "r²SCAN+U+rVV10 without spin–orbit coupling or phonons, as the bare bands' conductivity masses, averaged over each edge's carriers at 300 K", "program": "The DFT code and BoltzTraP2 26.3.1"}, "notes": ["A carrier's mass is the harmonic mean over directions.", "The distance to the next band is the least at one k-point, among the states within 0.1 eV of the edge.", "The masses are averaged over magnetic domains.", "Spin–orbit coupling on its heavy atoms can change the masses markedly.", "The moments are held in their order, which a real crystal may have lost at 300 K. Another order, even of nearly the same energy, can halve or double a heavy mass.", "These masses can depend strongly on the U, and with the same U two codes differed by a quarter in one of our tests. Real carriers in such a crystal may hop as small polarons, which are left out.", "The remaining notes are on the crystal's structure and ground state.", "The magnetic orders were compared without spin–orbit coupling, which is strong on W, and can change which is lowest.", "r²SCAN+U+rVV10 can choose the wrong magnetic order, or give one to a crystal that really has none."], "caution": "Some of these results are doubtful; see the notes after them.", "structure": {"cell": {"a": 7.071, "c": 17.477}, "sites": [["K", "4c", 0, 0.5, 0], ["K", "4d", 0, 0.5, 0.25], ["W", "4e", 0, 0, 0.1072], ["O", "2a", 0, 0, 0], ["Cl", "4e", 0, 0, 0.2453], ["Cl", "16m", 0.2429, 0.2429, 0.1127]], "relaxed_in": "r²SCAN+U+rVV10 (U = 3 eV on W)", "starting_structure": "a measured one from the Crystallography Open Database"}, "values": {"electron_mass_mₑ": 9.6, "electron_masses_by_direction_mₑ": {"in the ab plane": 32, "along c": 4.0}, "electron_density_of_states_mass_mₑ": 8.7, "effective_density_of_conduction_states_at_300_K_per_cm3": 6.4e+20, "distance_to_the_next_conduction_band_of_its_spin_eV": 0.0, "hole_mass_mₑ": 1.4, "hole_masses_by_direction_mₑ": {"in the ab plane": 3.8, "along c": 0.64}, "hole_density_of_states_mass_mₑ": 2.7, "effective_density_of_valence_states_at_300_K_per_cm3": 1.1e+20, "distance_to_the_next_valence_band_of_its_spin_eV": 0.09}, "ground_state": {"method": "r²SCAN+U+rVV10", "program": "dft", "energy_above_hull_meV_per_atom": 0, "magnetic_order": "antiferromagnetic"}, "notes_on_the_results": {"notes": ["The magnetic cell is twice as large as the crystal's primitive cell. That folds the bands, so the next band can be the same one, brought from another wavevector.", "The remaining notes are on the crystal's structure and ground state.", "The ground state's band edges weren't searched for again with spin–orbit coupling, so its gap with that may be too wide.", "The gap in r²SCAN+U+rVV10 may be too narrow, but a U on Mo or W can also open a gap in a crystal that is really a metal."], "on_the_method": {"known_error": "We have no test on magnets or on bands as narrow as its electrons', whose masses depend strongly on the functional and the U, and whose real carriers often hop as small polarons."}}, "run_times": {"this_property": ["r²SCAN+U+rVV10 single point with band energies, 6 runs (34 atoms, 64 k-points, spin-polarised): from 27 s (bands at 2 k-points) to 3.0 min (bands at 320 k-points) on 16 vCPUs (AMD EPYC), summing to 11 min.", "BoltzTraP2, band interpolation and Boltzmann transport (34 atoms, 8 bands, 322 irreducible k-points): 3 s on 4 vCPUs (AMD EPYC).", "Together these used 2.9 vCPU-hours."]}}